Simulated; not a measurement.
{"formula": "Hf2Mo3Si", "space_group": "P6_3/mmc", "property": "orbital make-up of the electronic states", "method": {"name": "r²SCAN, with Löwdin's projections of the states", "program": "our DFT code", "known_error": "In our tests on 61 crystals, our DFT code and VASP agreed within 0.05 eV on a centre and 1 point on a share nine times in ten, but another choice of orbitals often changes a share by 10 to 60% of itself, and typically moves a centre by 0.1 eV, or by 0.3 for an early metal's d and 0.7 for a metal's p."}, "notes": ["Our DFT code projects the states on free atoms' orbitals, made orthogonal by Löwdin's method, and our own script averages over energy, so counts and shares are approximate.", "A shell's centre is the mean energy of the middle 80% of its filled states, over all its element's atoms, and its marks are the means around their 10% and 90% points. Its count includes its share of the bonds, so a formally empty shell has one too.", "Energies are from the Fermi level, and states are counted down to −17 eV. A shell may have gaps between its marks, so its centre is a mean and needn't be a level. Weight in a distant band can pull a mark far out, and the centre too.", "Densities of states are of both spins, and are converged to about 5%, except beside narrow peaks and in dips. Those at the Fermi level are averaged over about 0.1 eV, so beside a steep edge they take in its tail.", "The rest of the states lies in shells that aren't named, such as most elements' outer s, or in no orbital, as between the atoms. Most metals' empty p shells aren't projected on, so their neighbours' counts and shares take in part of that weight.", "These states are calculated without spin–orbit coupling, which would split Hf 5d."], "values": {"filled_shells": {"Hf 5d": {"electrons_per_atom": 2.9, "centre_eV": -1.84, "lower_mark_eV": -4.5, "upper_mark_eV": -0.4}, "Mo 4d": {"electrons_per_atom": 5.3, "centre_eV": -2.3, "lower_mark_eV": -4.5, "upper_mark_eV": -0.6}, "Si 3p": {"electrons_per_atom": 2.9, "centre_eV": -3.64, "lower_mark_eV": -5.4, "upper_mark_eV": -1.1}}, "states_at_the_fermi_level_per_eV_per_atom": 0.7, "mean_states_per_eV_per_atom_in_ranges_from_the_fermi_level": {"−1.5 to 0 eV": 0.97, "−0.3 to 0 eV": 0.79, "0 to 0.3 eV": 0.58, "0 to 1.5 eV": 0.53}, "shares_at_the_fermi_level_percent": {"Mo 4d": 43, "Hf 5d": 35, "Si 3p": 5, "the rest": 17}, "states_at_the_fermi_level_per_eV_per_atom_of_its_element": {"Hf 5d": 0.74, "Mo 4d": 0.6, "Si 3p": 0.21}}, "structure": {"cell": {"a": 5.259, "c": 8.597}, "sites": [["Hf", "4f", "1/3", "2/3", 0.0634], ["Mo", "6h", 0.8292, 0.6584, 0.25], ["Si", "2a", 0, 0, 0]], "relaxed_in": "r²SCAN", "starting_structure": "a calculated one from the Materials Project"}, "ground_state": {"method": "r²SCAN", "program": "our DFT code", "energy_above_hull_meV_per_atom": 88, "magnetic_order": "none"}, "notes_on_the_results": {"notes": ["Within 1.5 eV of the Fermi level the density of states, per eV and atom and averaged over about 0.1 eV, is highest (1.30) at −0.95 eV. Within 1.5 eV of the Fermi level it is lowest (0.35) at +0.50 eV."]}, "run_times": {"this_property": ["Our DFT code, r²SCAN single point with density of states (12 atoms, 256 k-points, 1,800-point k-mesh for the density of states): 25 s on 16 vCPUs (Intel Xeon)."]}}